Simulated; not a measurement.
{"formula": "Ca2GaF7", "space_group": "Pnma", "property": "spin–orbit splittings at the band edges", "method": {"name": "r²SCAN with spin–orbit coupling", "program": "dft", "known_error": "In our tests on 11 semiconductors with no atom heavier than tellurium, r²SCAN's split-off energies were typically 5% under the measured ones (in Carrier and Wei, arXiv:cond-mat/0403409), while its gaps are usually too narrow, and its spin splittings have had only one test against measurement (Sakano et al., arXiv:1205.3005)."}, "notes": ["The bands, and so the gap, were made self-consistent with spin–orbit coupling, with no atom moved.", "The crystal has an inversion, which with time reversal keeps every level twofold, so no band's spins are split.", "The remaining notes are on the crystal's structure and ground state.", "The gap of a halide in r²SCAN is typically 25 to 35% too narrow, by our tests."], "structure": {"cell": {"a": 7.782, "b": 7.072, "c": 9.676}, "sites": [["Ca", "4c", 0.1196, 0.25, 0.2429], ["Ca", "4c", 0.3088, 0.25, 0.896], ["Ga", "4c", 0.3161, 0.25, 0.5567], ["F", "4c", 0.0435, 0.25, 0.0118], ["F", "4c", 0.0949, 0.25, 0.6289], ["F", "4c", 0.3765, 0.25, 0.1293], ["F", "8d", 0.1238, 0.5675, 0.1909], ["F", "8d", 0.2484, 0.5698, 0.9203]], "relaxed_in": "r²SCAN", "starting_structure": "a guess, made by putting other elements into another crystal's structure, and relaxing or resizing it with learned potentials"}, "values": {"r²SCAN_gap_without_the_coupling_eV": 7.4, "r²SCAN_gap_with_the_coupling_eV": 7.4, "valence_top_at": "Γ", "conduction_bottom_at": "Γ", "valence_spin_splitting_meV": 0, "valence_spin_splitting_coefficient_α_eV_Å": 0, "conduction_spin_splitting_meV": 0, "conduction_spin_splitting_coefficient_α_eV_Å": 0}, "ground_state": {"method": "r²SCAN", "program": "dft", "energy_above_hull_meV_per_atom": 1, "magnetic_order": "none"}, "notes_on_the_results": {"notes": ["Without the coupling, neither edge is a threefold level that lies clear of the other bands, so no split-off energy is given."]}, "run_times": {"this_property": ["r²SCAN+SOC single point with band energies (40 atoms, 24 k-points, with a search for the band edges over many further k-points): 45 s on 16 vCPUs (AMD EPYC)."]}}